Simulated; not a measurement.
{"formula": "KCu2TaSe4", "space_group": "Ama2", "property": "relaxed structure and formation energy", "method": {"name": "r²SCAN+rVV10", "program": "dft", "known_error": "On compounds with a large volume per atom in our tests, it missed measured formation enthalpies by 0.06 eV per atom and volumes by 1.7% on average. Its competing phases and elements may have used any of our builds. Put on one zero, their energies agreed within 0.13 meV per atom in nine of ten, but about one magnetic run in fifty ended in another state."}, "notes": ["A learned potential took the relaxation's first steps, and DFT finished it. No distortion of lower symmetry was looked for, except any that an order of spins or orbitals brings, so the crystal may be unstable against one.", "The values with spin–orbit coupling rest on a further run, with no atom moved. All the others leave it out.", "The hull is built from a list of measured and predicted phases of these elements, in the same method. Most of those were relaxed by a learned potential and then loosely by DFT, which in a few left the potential's cell as it was.", "In our tests the cohesive energies of 22 transition metals missed by 0.4 eV per atom on average, and a compound carries its elements' errors in proportion.", "A label such as Cu1 counts that element's sites, in the structure's order.", "The formation energy is relative to bcc K, fcc Cu, bcc Ta and trigonal Se.", "Our list of phases has no other structure of this formula, so none was compared.", "r²SCAN+rVV10 puts Cu's and Ag's filled d levels too high, so such a compound's gap is typically 0.6 to 1.1 eV too narrow, and can close."], "structure": {"cell": {"a": 7.635, "b": 18.838, "c": 5.633}, "sites": [["K", "4b", 0.25, 0.1825, 0], ["Cu", "4a", 0, 0, 0.2606], ["Cu", "4b", 0.25, 0.3926, 0.243], ["Ta", "4b", 0.25, 0.3902, 0.743], ["Se", "4b", 0.25, 0.2871, 0.492], ["Se", "4b", 0.25, 0.4972, 0.4941], ["Se", "8c", 0.0084, 0.1081, 0.4924]], "relaxed_in": "r²SCAN+rVV10", "before_relaxation": {"source": "a measured one from the Crystallography Open Database", "space_group": "Ama2", "cell": {"a": 7.662, "b": 18.829, "c": 5.66}, "sites": [["K", "4b", 0.25, 0.1825, 0], ["Cu", "4a", 0, 0, 0.2634], ["Cu", "4b", 0.25, 0.3919, 0.2437], ["Ta", "4b", 0.25, 0.3895, 0.7432], ["Se", "4b", 0.25, 0.2867, 0.4953], ["Se", "4b", 0.25, 0.4963, 0.4962], ["Se", "8c", 0.0072, 0.1095, 0.4893]]}}, "values": {"formation_energy_eV_per_atom": -0.832, "energy_above_hull_meV_per_atom": 0, "cohesive_energy_eV_per_atom": 4.37, "band_gap_eV": 1.83, "gap_is_direct": false, "least_direct_gap_eV": 1.86, "density_g_per_cm3": 5.44, "volume_Å3_per_atom": 25.32, "magnetic_order": "none", "formation_energy_with_spin_orbit_eV_per_atom": -0.83, "band_gap_with_spin_orbit_eV": 1.82, "least_direct_gap_with_spin_orbit_eV": 1.84, "dimensions_of_bonding": 3, "is_polar": true, "nearest_neighbours_Å": {"Ta–Se": 2.4, "Cu–Se": 2.42, "K–Se": 3.4}, "neighbours": {"K": "9 Se at 3.40 to 3.86 Å [2 more Se at 4.41 Å]", "Cu1 and Cu2": "4 Se at 2.42 to 2.43 Å and 2 Ta at 2.82 Å [CuSe₄ tetrahedron, angles 104 to 115°]", "Ta": "4 Se (1 at 2.40, 2 at 2.42 and 1 at 2.46 Å) and 4 Cu at 2.82 Å [TaSe₄ tetrahedron]", "Se1": "1 Ta at 2.40 Å, 1 Cu at 2.43 Å (Ta–Se–Cu 71°) and 4 K (1 at 3.40, 1 at 3.47 and 2 at 3.86 Å)", "Se2": "3 Cu at 2.43 Å, 1 Ta at 2.46 Å and 1 K at 3.49 Å", "Se3": "2 Cu at 2.42 and 2.43 Å, 1 Ta at 2.42 Å and 2 K at 3.61 and 3.68 Å"}, "shortest_distances_of_other_pairs_Å": {"Cu–Cu": 3.82}, "lowest_mixture_of_other_formulas": [{"formula": "K3Cu3Ta2Se8", "space_group": "C2/c", "share_of_atoms": 0.667, "formation_energy_eV_per_atom": -0.961, "structure_is_from": "the Materials Project"}, {"formula": "Cu3TaSe4", "space_group": "P-43m", "share_of_atoms": 0.333, "formation_energy_eV_per_atom": -0.567, "structure_is_from": "the Materials Project"}], "energy_above_that_mixture_meV_per_atom": -2}, "measured": ["Measured at an unlisted temperature: a = 7.662 Å, b = 18.829 Å and c = 5.660 Å (Journal of Solid State Chemistry 111, 447, 1994; COD 1540317). The relaxed volume is 0.8% smaller. In the measured cell, the relaxed fractional coordinates put every atom within 0.04 Å of its measured place.", "Measured: volume 25.52 Å³/atom (diffraction)."], "notes_on_the_results": {"notes": ["Through its 4 Se, Cu1 shares edges with 2 Ta, and corners with 6 Cu (Cu–Se–Cu 104 to 112°). Through its 4 Se, Cu2 shares edges with 2 Ta, and corners with 4 Cu (Cu–Se–Cu 107 to 112°). Through its 4 Se, Ta shares edges with 4 Cu. That count leaves out K.", "The relaxed crystal is itself among the listed phases, one from the Materials Project, and the Materials Project or the COD lists a sample in its space group.", "No moments survive from a start with parallel spins.", "The band gap is indirect, from the zone-boundary point k = (0, 1, 0) to a point near k = (0, 0, 0.44). The least direct gap lies at the zone-boundary point k = (0, 0.5, 0.5). Here k is in the reciprocal axes of the conventional cell."]}, "run_times": {"relaxation_and_ground_state": ["r²SCAN+rVV10 single point, 3 runs (16 atoms): from 13 s (24 k-points) to 44 s (120 k-points) on 4 vCPUs, summing to 91 s.", "r²SCAN+rVV10 relaxation (16 atoms, 24 k-points, 6 steps): 38 s on 4 vCPUs (Intel Xeon Platinum 8488C).", "r²SCAN+rVV10 single point with band energies, 2 runs (16 atoms, 24 k-points): 61 s (bands at 18 k-points) and 1.7 min (bands at 50 k-points) on 4 vCPUs (Intel Xeon).", "r²SCAN+rVV10+SOC single point with band energies (16 atoms, 24 k-points, bands at 11 k-points): 2.0 min on 4 vCPUs (AMD EPYC).", "Together these used 27 vCPU-minutes."]}}